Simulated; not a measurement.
{"material": "amorphous Fe₅₂P₂₂Co₁₈B₈", "nominal_atomic_percent": {"B": 8.0, "Co": 18.0, "Fe": 52.0, "P": 22.0}, "how_its_cells_were_made": "The learned potential PET-OMat-S 1.0 cooled 4 melts of about 100 atoms (starting temperature 2500 to 2600 K) at 68 to 73 K/ps, with its pressure corrected to DFT's, to 45% of their starting temperature, and then to 300 K in a few ps. VASP, in r²SCAN at one k-point, with collinear spin from a ferromagnetic start, then relaxed each glass's atoms and volume at 0 K. So fast a quench leaves more disorder than a real glass has, and the composition may really crystallise or unmix.", "cell": "Number 4 of 4. One cell's values scatter about the glass's.", "atoms_in_the_cell": {"B": 8, "Co": 18, "Fe": 52, "P": 22}, "structure": {"method": "A learned potential's quench, relaxed in r²SCAN by VASP.", "cubic_cell_side_angstrom": 10.363, "positions_angstrom": {"B": [[0.21, 1.29, 0.14], [8.57, 6.94, 4.18], [1.42, 9.51, 5.94], [8.82, 5.22, 7.34], [1.52, 0.65, 9.57], [0.73, 3.79, 2.9], [2.59, 9.52, 9.96], [4.38, 1.44, 0.3]], "Co": [[1.17, 1.18, 6.48], [6.28, 7.98, 6.98], [4.52, 4.93, 0.33], [2.27, 2.36, 2.91], [9.03, 3.36, 2.73], [6.51, 9.98, 8.63], [1.96, 7.62, 9.63], [8.41, 1.16, 3.92], [5.27, 8.87, 4.64], [2.86, 5.15, 6.8], [1.03, 2.48, 8.86], [8.98, 2.56, 9.66], [9.9, 9.48, 6.59], [4.64, 9.84, 0.29], [2.49, 8.76, 4.35], [0.06, 9.92, 4.2], [9.84, 4.98, 9.09], [1.59, 9.65, 8.12]], "Fe": [[4.74, 2.42, 2.05], [8.51, 7.02, 6.21], [6.79, 3.84, 1.11], [6.46, 6.52, 4.66], [7.49, 6.35, 8.48], [4.05, 8.84, 8.31], [7.03, 7.87, 2.82], [8.67, 0.85, 1.02], [6.39, 0.06, 2.78], [3.29, 2.33, 5.24], [4.26, 7.13, 5.98], [3.89, 0.35, 3.22], [9.97, 7.36, 8.09], [1.8, 5.06, 10.2], [6.29, 4.07, 3.69], [7.72, 9.12, 4.95], [0.29, 5.39, 6.41], [5.37, 1.85, 7.12], [9.79, 0.44, 8.64], [0.0, 2.97, 4.73], [3.5, 0.82, 8.93], [6.41, 1.3, 0.42], [8.3, 4.68, 5.28], [1.98, 4.37, 4.49], [2.0, 7.73, 6.9], [4.24, 6.59, 3.46], [0.04, 5.45, 1.55], [0.55, 3.14, 0.92], [4.99, 4.11, 5.84], [4.59, 6.49, 8.47], [2.56, 4.57, 2.04], [8.12, 5.55, 2.76], [5.25, 2.88, 9.38], [7.89, 6.57, 0.49], [0.52, 9.55, 0.38], [8.75, 8.7, 9.8], [7.26, 3.81, 7.66], [2.91, 2.88, 0.08], [5.13, 7.33, 0.94], [9.56, 3.1, 7.23], [5.73, 1.14, 4.78], [0.17, 7.68, 5.04], [1.7, 6.68, 2.85], [2.5, 0.76, 1.12], [10.21, 5.49, 4.02], [7.61, 0.85, 6.65], [0.23, 1.25, 2.43], [3.37, 10.27, 6.25], [6.97, 9.22, 0.82], [9.51, 7.68, 2.37], [3.22, 2.65, 7.59], [2.88, 8.65, 1.54]], "P": [[7.02, 2.86, 5.63], [1.48, 5.97, 8.27], [1.94, 0.67, 4.38], [6.0, 5.73, 2.08], [1.44, 3.4, 6.5], [8.16, 8.88, 7.64], [3.07, 6.56, 0.91], [6.25, 5.79, 6.76], [9.52, 1.1, 5.75], [3.54, 4.43, 8.8], [2.27, 6.48, 5.02], [8.85, 4.26, 0.6], [1.03, 8.87, 2.58], [8.59, 9.71, 2.7], [7.0, 2.19, 2.58], [6.4, 4.84, 9.55], [4.88, 8.82, 2.46], [4.02, 3.88, 3.65], [10.34, 7.22, 0.15], [6.14, 7.95, 9.44], [7.25, 1.74, 8.72], [5.52, 9.95, 6.6]]}}, "density": {"method": "The volume that VASP's r²SCAN gave after the learned potential's quench.", "known_error": "Against 31 measured amorphous metals it was 3% high on average, and its root-mean-square error in a change was 9%.", "g_per_cm3": 7.06}}